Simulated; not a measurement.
{"formula": "Ba5V2O4S8", "space_group": "Cmce", "property": "orbital make-up of the electronic states", "method": {"name": "r²SCAN, with Löwdin's projections of the states", "program": "our DFT code", "known_error": "In our tests on 61 crystals, our DFT code and VASP agreed within 0.05 eV on a centre and 1 point on a share nine times in ten, but another choice of orbitals often changes a share by 10 to 60% of itself, and typically moves a centre by 0.1 eV, or by 0.3 for an early metal's d and 0.7 for a metal's p."}, "notes": ["Our DFT code projects the states on free atoms' orbitals, made orthogonal by Löwdin's method, and our own script averages over energy, so counts and shares are approximate.", "A shell's centre is the mean energy of the middle 80% of its filled states, over all its element's atoms, and its marks are the means around their 10% and 90% points. Its count includes its share of the bonds, so a formally empty shell has one too.", "What a shell has below the lowest energy that is counted, as in the 2s bands of N, O and F, is left out, so its count can be short.", "Energies are from the valence-band top, and states are counted down to −12 eV, or −17 for Ba 5p. A shell may have gaps between its marks, so its centre is a mean and needn't be a level. Weight in a distant band can pull a mark far out, and the centre too.", "The shares of the highest filled and the lowest empty state are means over any states that are degenerate with them. Those within 0.3 eV can differ, since a flatter band nearby can outweigh that state.", "The rest of the states lies in shells that aren't named, such as most elements' outer s, or in no orbital, as between the atoms. Most metals' empty p shells aren't projected on, so their neighbours' counts and shares take in part of that weight.", "The empty d shell of Ba is projected on for the shares, and not for the counts.", "The d shell of Ba is wide enough to take in part of the neighbours' states, so its weight in the filled states can be too high.", "These states are calculated without spin–orbit coupling, which would split Ba 5p.", "The remaining notes are on the crystal's structure and ground state.", "The gap in r²SCAN is typically 20 to 30% too narrow, by our tests."], "values": {"filled_shells": {"Ba 5p": {"electrons_per_atom": 6.0, "centre_eV": -12.35, "lower_mark_eV": -13.0, "upper_mark_eV": -11.7}, "V 3d": {"electrons_per_atom": 3.2, "centre_eV": -4.25, "lower_mark_eV": -5.2, "upper_mark_eV": -2.8}, "O 2p": {"electrons_per_atom": 4.8, "centre_eV": -4.17, "lower_mark_eV": -5.1, "upper_mark_eV": -2.5}, "S 3p": {"electrons_per_atom": 4.8, "centre_eV": -2.33, "lower_mark_eV": -3.9, "upper_mark_eV": -0.4}}, "shares_within_0.3_eV_of_the_valence_band_top_percent": {"S 3p": 87, "Ba 5d": 9, "V 3d": 1, "the rest": 3}, "shares_within_0.3_eV_of_the_conduction_band_bottom_percent": {"V 3d": 63, "S 3p": 15, "O 2p": 11, "Ba 5d": 6, "the rest": 5}, "shares_of_the_highest_filled_state_percent": {"S 3p": 87, "Ba 5d": 11, "the rest": 2}, "shares_of_the_lowest_empty_state_percent": {"V 3d": 61, "S 3p": 16, "Ba 5d": 8, "O 2p": 8, "the rest": 7}}, "structure": {"cell": {"a": 9.867, "b": 18.455, "c": 10.089}, "sites": [["Ba", "4a", 0, 0, 0], ["Ba", "8e", 0.25, 0.195, 0.25], ["Ba", "8f", 0, 0.108, 0.5861], ["V", "8f", 0, 0.2148, 0.974], ["O", "8f", 0, 0.2072, 0.3907], ["O", "8f", 0, 0.2407, 0.1326], ["S", "16g", 0.1073, 0.0392, 0.3007], ["S", "16g", 0.1796, 0.1506, 0.9291]], "relaxed_in": "r²SCAN", "starting_structure": "a calculated one from the Open Quantum Materials Database"}, "ground_state": {"method": "r²SCAN", "program": "our DFT code", "energy_above_hull_meV_per_atom": 0, "magnetic_order": "none"}, "notes_on_the_results": {"notes": ["The highest energy at which Ba 5p holds most of the states is −11.83 eV, with no empty range between that and the next filled states."]}, "run_times": {"this_property": ["Our DFT code, r²SCAN single point with density of states, 2 runs (38 atoms, 3×3×3 k-mesh, 294-point k-mesh for the density of states): 85 s to 2.1 min each on 16 vCPUs (AMD EPYC).", "Of these, the runs added for the analysis of the shells (methods run: r²SCAN) used 34 vCPU-minutes.", "Of these, the runs added for the analysis of the band edges (methods run: r²SCAN) used 23 vCPU-minutes.", "A calculation may also rest on runs that weren't added for it."]}}